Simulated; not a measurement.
{"formula": "Fe6Ge2P", "space_group": "P-62m", "property": "magnetic moments under pressure", "method": {"name": "r²SCAN, from cells of slightly less and more volume with the shape and atoms relaxed, at 0 K", "program": "dft", "known_error": "In our tests of r²SCAN on three strongly magnetic metals, the net moment's fall with pressure was within 12% of the measured one in two of them, but three times too small in YFe₂, and in 29 crystals whose d ln m/d ln V was 1 or more, another meta-GGA found no magnetic order in half, and typically differed by a factor of two in the rest."}, "notes": ["The remaining notes are on the crystal's structure and ground state.", "r²SCAN puts the magnetic metals Cr, Fe and Co too low in energy beside many of their compounds, so one that has been made can seem unstable, most of all where that element is among its competing phases.", "r²SCAN can give a metal moments that are too large, or that the real one lacks, and can choose the wrong order."], "caution": "Some of these results are doubtful; see the notes after them.", "structure": {"cell": {"a": 6.357, "c": 3.08}, "sites": [["Fe", "3f", 0.2516, 0, 0], ["Fe", "3g", 0.6124, 0, 0.5], ["Ge", "2c", "1/3", "2/3", 0], ["P", "1b", 0, 0, 0.5]], "relaxed_in": "r²SCAN", "starting_structure": "a guess, made by putting other elements into another crystal's structure, and relaxing or resizing it with learned potentials"}, "values": {"log_moment_slope_with_log_volume": 0.99, "hydrostatic_bulk_modulus_GPa": 162}, "ground_state": {"method": "r²SCAN", "program": "dft", "energy_above_hull_meV_per_atom": 48, "magnetic_order": "ferromagnetic"}, "notes_on_the_results": {"notes": ["With 2% less and more volume (steps of 0.02 in ln V), and the shape and atoms relaxed, in the same magnetic order, the pressure changes by +3.54 and −2.96 GPa, which is a bulk modulus of 162 GPa. Each 1% of volume changes a by 0.30% and c by 0.40%.", "The integral of the spin density's size, which is 1.62 μB per atom, changes by −1.72% when squeezed and by +2.25% when stretched, so d ln m/d ln V is 0.99. The net moment changes by −0.191 and +0.279 μB per formula unit.", "Its elastic constants didn't settle whether the structure is mechanically stable, and these results are for it with its symmetry kept."]}, "run_times": {"this_property": ["r²SCAN relaxation in a fixed cell, 7 runs (9 atoms, 1,024 k-points, spin-polarised): from 21 s (2 steps) to 34 s (4 steps) on 16 vCPUs (AMD EPYC), summing to 3.3 min."]}}